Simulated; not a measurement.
{"formula": "Ce2MgNi2", "space_group": "P4/mbm", "property": "relaxed structure and formation energy", "method": {"name": "r²SCAN", "program": "dft", "known_error": "On magnetic metals in our tests, it missed measured formation enthalpies by 0.08 eV per atom and volumes by 2% on average."}, "notes": ["A learned potential took the relaxation's first steps, and DFT finished it. No distortion of lower symmetry was looked for, except any that an order of spins or orbitals brings, so the crystal may be unstable against one.", "The hull is built from a list of measured and predicted phases of these elements, in the same method. Most of those were relaxed by a learned potential and then loosely by DFT, which in a few left the potential's cell as it was.", "In our tests the cohesive energies of 22 transition metals missed by 0.4 eV per atom on average, and a compound carries its elements' errors in proportion.", "The states at the Fermi level are averaged over about 0.1 eV.", "The formation energy is relative to fcc Ce, hcp Mg and ferromagnetic fcc Ni.", "r²SCAN leaves the 4f electron of trivalent Ce at the Fermi level, which can make an insulator a metal. A partly filled 4f shell has several states in r²SCAN, and a calculation can end in one that is up to 0.1 eV per atom above the lowest.", "r²SCAN can give a metal moments that are too large, or that the real one lacks, and can choose the wrong order.", "The moment on Ce is the spin alone, without the orbital moment, which opposes the spin and is usually larger."], "caution": "Some of these results are doubtful; see the notes after them.", "values": {"formation_energy_eV_per_atom": -0.248, "energy_above_hull_meV_per_atom": 64, "cohesive_energy_eV_per_atom": 4.04, "band_gap_eV": 0.0, "states_at_fermi_level_per_eV_per_atom": 1.28, "unenhanced_sommerfeld_coefficient_mJ_per_K2_per_mol_of_atoms": 3.01, "density_g_per_cm3": 6.88, "volume_Å3_per_atom": 20.36, "magnetic_order": "ferromagnetic", "kind_of_order_is_decided_in_this_method": false, "net_moment_μB_per_formula_unit": 1.15, "dimensions_of_bonding": 3, "is_polar": false, "nearest_neighbours_Å": {"Ni–Ni": 2.73, "Ce–Ni": 2.81, "Mg–Ni": 2.98}, "neighbours": {"Ce": "6 Ni (2 at 2.81 and 4 at 2.88 Å), 4 Mg at 3.33 Å and 3 Ce (2 at 3.55 and 1 at 3.63 Å)", "Mg": "4 Ni at 2.98 Å, 8 Ce at 3.33 Å and 2 Mg at 3.55 Å", "Ni": "1 Ni at 2.73 Å, 6 Ce (2 at 2.81 and 4 at 2.88 Å) and 2 Mg at 2.98 Å"}, "lowest_mixture_of_other_formulas": [{"formula": "CeNi", "space_group": "Fd-3m", "share_of_atoms": 0.757, "formation_energy_eV_per_atom": -0.386, "structure_is_from": "Alexandria"}, {"formula": "CeMg12", "space_group": "I4/mmm", "share_of_atoms": 0.211, "formation_energy_eV_per_atom": -0.043, "structure_is_from": "the Materials Project"}, {"formula": "CeMgNi4", "space_group": "F-43m", "share_of_atoms": 0.032, "formation_energy_eV_per_atom": -0.333, "structure_is_from": "the Materials Project"}], "energy_above_that_mixture_meV_per_atom": 64}, "structure": {"cell": {"a": 7.573, "c": 3.549}, "sites": [["Ce", "4g", 0.1695, 0.6695, 0], ["Mg", "2b", 0, 0, 0.5], ["Ni", "4h", 0.3727, 0.8727, 0.5]], "relaxed_in": "r²SCAN", "before_relaxation": {"source": "a calculated one from the Materials Project", "space_group": "P4/mbm", "cell": {"a": 7.575, "c": 3.541}, "sites": [["Ce", "4g", 0.1682, 0.6682, 0], ["Mg", "2b", 0, 0, 0.5], ["Ni", "4h", 0.3718, 0.8718, 0.5]]}}, "notes_on_the_results": {"notes": ["One structure of this formula that might lie lower, Ce₂MgNi₂ (from the Materials Project, space group P2_1/c, with 40 atoms in its primitive cell), went uncalculated, so the energy above the hull may be too low.", "No other structure of this formula was found to lie lower.", "The relaxed crystal is itself among the listed phases, one from the Materials Project, and the Materials Project or the COD lists a sample in its space group.", "The magnetic order is undecided, since the lowest states are too close to rank with confidence."]}, "run_times": {"relaxation_and_ground_state": ["r²SCAN single point, 6 runs (10 atoms): from 28 s (216 k-points, light settings) to 6.2 min (216 k-points, spin-polarised, light settings) on 4 vCPUs (AMD EPYC), summing to 15 min.", "r²SCAN single point, 10 runs (spin-polarised): from 68 s (20 atoms, 108 k-points, light settings) to 6.6 min (10 atoms, 216 k-points, light settings) on 16 vCPUs (AMD EPYC), summing to 27 min.", "r²SCAN single point, 2 runs (40 atoms, spin-polarised): 21 min (56 k-points, light settings) and 1.7 h (112 k-points) on 32 vCPUs (AMD EPYC).", "r²SCAN relaxation (10 atoms, 192 k-points, spin-polarised, 5 steps): 2.4 min on 16 vCPUs (AMD EPYC).", "r²SCAN single point, with its SCF unconverged (40 atoms, 112 k-points, spin-polarised): 13 min on 16 vCPUs (AMD EPYC).", "r²SCAN single point with band energies (10 atoms, 448 k-points, bands at 125 k-points, spin-polarised): 94 s on 16 vCPUs (AMD EPYC).", "Together these used 78 vCPU-hours."]}}